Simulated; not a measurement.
{"formula": "Dy2Tc2O7", "space_group": "Fd-3m", "property": "lattice thermal conductivity", "of": {"temperature_K": 600}, "method": {"name": "the phonons' Boltzmann equation with three-phonon, four-phonon and isotope scattering but none by spins, and wave-like tunnelling between branches, on forces from r²SCAN", "program": "Our DFT code, phono3py 4.13 and FourPhonon 1.3, with our own scripts for the force constants", "known_error": "In our tests near 300 K, some in PBEsol, crystals that were too anharmonic for this method or had imaginary modes came out at 0.3 to 4 times the measured value."}, "notes": ["The crystal is taken as perfectly ordered, and any mixing of its elements on one kind of site, as in a solid solution, would usually lower the conductivity, and greatly if their masses differ widely.", "Tc is taken as one isotope, and the defects that radioactive decay leaves in a real crystal, which lower its conductivity, are left out.", "Wavevectors q are in the reciprocal axes of the conventional cell.", "Our tests of these vibrations against measurement had no crystal with a partly filled 4f shell in the core.", "The remaining notes are on the crystal's structure and ground state.", "Dy is calculated as trivalent, with its 4f electrons held in the core, so their moment and levels are left out. Its PAW file is pslibrary's, regenerated with an added f projector that was set by agreement with VASP.", "r²SCAN can choose the wrong magnetic order, or give one to a crystal that really has none."], "caution": "Some of these results are doubtful; see the notes after them.", "structure": {"origin_choice": 2, "cell": {"a": 10.21}, "sites": [["Dy", "16c", 0, 0, 0], ["Tc", "16d", 0.5, 0.5, 0.5], ["O", "8a", 0.125, 0.125, 0.125], ["O", "48f", 0.4132, 0.125, 0.125]], "relaxed_in": "r²SCAN", "starting_structure": "a calculated one from the Materials Project"}, "values": {"conductivity_W_per_m_K": null}, "ground_state": {"method": "r²SCAN", "program": "our DFT code", "energy_above_hull_meV_per_atom": 0, "magnetic_order_without_4f_moments": "antiferromagnetic"}, "notes_on_the_results": {"notes": ["The conductivity isn't settled, since at 600 K the calculated widths of its phonons are on average 8.1% of their frequencies, and we trust this perturbation theory only up to 8%. The fitted force constants give no imaginary phonon.", "The solution itself came to 1.79 W/(m K), as a mean over directions. That and the figures below may be far off, and count as no values. In our tests, crystals that were too anharmonic mostly came out at 0.4 to 0.9 times their measured conductivities, but CuI at 4 times. The force constants were fitted to the forces in 18 randomly displaced supercells, with Born charges found by perturbation theory in our DFT code with PBEsol+U, on the crystal as relaxed in that, with a U of 3.5 eV on Tc.", "The forces are those of the antiferromagnetic state that was calculated, at 0 K. Its spins then have less symmetry than the crystal, so the fit averages the force constants over their domains, and misses the harmonic forces by 5.8%. Heat that the spins carry is left out, and so is their scattering of phonons. That scattering would lower the lattice's part, above all where the spins are disordered. In our test at 300 K, MnF₂, MnO and MnTe, and NiO and Fe₂O₃ with a U, came out at 0.7 to 1.4 times their measured conductivities, but Cr₂O₃ at 3.4 times.", "The heat capacity is 3.19 MJ/(m³ K). In displacements as large as classical thermal motion's, the cubic forces are 20% of the harmonic ones. The strongest bonds set that figure, which says little of a loosely held atom. Over all the modes, most of which carry little heat, the phonons' widths are on average 8.1% of their frequencies. Four-phonon collisions make 21% of the scattering of those that carry the heat.", "Half of the heat is carried by phonons below 51 cm⁻¹, and nine tenths below 229, in a spectrum that reaches 751. Half is carried by free paths of over 12 nm, in modes that hold 0.44% of the heat capacity. Half is carried by phonons that are faster than 3.0 km/s, and half by those that live longer than 4.6 ps. These medians follow whichever modes still carry the heat, so more scattering can raise them.", "By frequency, in steps of 50 cm⁻¹ from zero, the shares of the heat are 43, 33, 6, 7, 3, 2, 2 and 2%, with 4% above 400. By branch, counted from the lowest at each wavevector, the first 6 carry 31, 28, 5, 1, 1 and 8%, and the other 60 together 26%.", "These are the 8 modes with the largest shares of the heat on this mesh of 343 wavevectors, each with its number of equivalent wavevectors, its frequency, speed and lifetime, and their joint share: branch 2 at q = (1/7, 1/7, 1/7), ×8, 28 cm⁻¹, 3.3 km/s, 22 ps, 13.5%; branch 1 at q = (1/7, 1/7, 1/7), ×8, 28 cm⁻¹, 3.3 km/s, 22 ps, 13.5%; branch 1 at q = (2/7, 2/7, 0), ×12, 43 cm⁻¹, 2.8 km/s, 11 ps, 5.5%; branch 1 at q = (3/7, 1/7, 1/7), ×24, 51 cm⁻¹, 2.8 km/s, 5.6 ps, 5.0%; branch 6 at q = (3/7, 1/7, 1/7), ×24, 93 cm⁻¹, 4.6 km/s, 1.9 ps, 4.7%; branch 2 at q = (3/7, 1/7, 1/7), ×24, 51 cm⁻¹, 2.7 km/s, 4.5 ps, 3.9%; branch 1 at q = (2/7, 0, 0), ×6, 33 cm⁻¹, 3.3 km/s, 8.1 ps, 3.5%; branch 2 at q = (2/7, 0, 0), ×6, 33 cm⁻¹, 3.3 km/s, 8.1 ps, 3.5%. The modes nearest Γ also stand for the longer waves that the mesh misses, so their shares, and those of the lowest frequencies, depend on the mesh. The four-phonon rates are sampled at random, so the lifetime and share of a mode that is scattered mostly that way can be far off.", "It would be 36% higher without four-phonon scattering, the same with one isotope of each element, and the same by relaxation times. Tunnelling between modes gives 34% of it, or 0.61 W/(m K), which is left out of the shares of the heat above. Our own correction for the longest sound waves, which phono3py's mesh samples poorly, gives 13% of the conductivity. In grains of 100 nm, whose walls scatter every phonon, it is 1.55 W/(m K), or 87% as much. That includes 0.61 W/(m K) of tunnelling, which was calculated again with the walls' scattering added to the modes' widths. Of the heat in those grains, tunnelling aside, half is carried below 63 cm⁻¹ and nine tenths below 274, and the lowest three branches carry 55%. Tunnelling isn't calculated again for the mean values without four-phonon scattering and with one isotope of each element, but is held at 0.61 W/(m K).", "By the fitted force constants, the lowest optical mode at Γ is 60 cm⁻¹, with 100% of its kinetic energy on Dy; and the lowest mode of the waves that double the cell, at L, is 63 cm⁻¹, moving the atoms mostly across the wavevector, with 100% of its kinetic energy on Dy. A mode can be low because its atoms are heavy, so these shares needn't show which atom is held most loosely.", "At 600 K its phonons are strongly damped. Heat then also shifts their frequencies, which is left out, and can change the value by a third or more. The 4f levels of Dy, which scatter phonons and hold heat in a real crystal, are left out.", "A separate calculation of its harmonic spectrum, by frozen waves, found no imaginary mode at its own wavevectors.", "The remaining notes are on the crystal's structure and ground state.", "In its magnetic order, a distortion shifts atoms by up to 0.01 Å, which is averaged out in the structure that is given.", "Without a U, the gap in r²SCAN of a compound with moments on an open d shell can be several times too narrow."]}, "run_times": {"this_property": ["Drawing of randomly displaced supercells: 2 s on 4 vCPUs (AMD EPYC).", "Our DFT code, r²SCAN single point, 22 runs (spin-polarised): from 38 s (132 atoms, 4 k-points) to 8.1 min (220 atoms, 12 k-points) on 16 vCPUs (AMD EPYC), summing to 56 min.", "Our DFT code, PBEsol+U single point (44 atoms, 36 k-points, spin-polarised): 71 s on 4 vCPUs (AMD EPYC).", "Our DFT code, PBEsol+U single point (44 atoms, 72 k-points, spin-polarised): 33 s on 16 vCPUs (AMD EPYC).", "Our DFT code, PBEsol+U relaxation (44 atoms, 36 k-points, spin-polarised, 6 steps): 1.9 min on 16 vCPUs (AMD EPYC).", "Our DFT code, PBEsol+U single point with band energies, 2 runs (44 atoms, 72 k-points, spin-polarised): 50 s (bands at 6 k-points) and 82 s (bands at 29 k-points) on 16 vCPUs (AMD EPYC).", "Our DFT code, PBEsol+U DFPT permittivity and Born charges with their ground state (44 atoms, 36 k-points, 144-point k-mesh for the field's response in a reduced basis, spin-polarised): 7.6 min on 32 vCPUs (AMD EPYC).", "phono3py and FourPhonon, phonon Boltzmann transport with three-phonon scattering and randomly sampled four-phonon processes, after a fit of force constants to given forces (22 atoms, 343 three-phonon q-points): 80 s on 16 vCPUs (AMD EPYC).", "Together these used 21 vCPU-hours."]}}